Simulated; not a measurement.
{"formula": "Ca3MnN3", "space_group": "Cmcm", "property": "effective masses", "method": {"name": "r²SCAN without spin–orbit coupling or phonons, as the bare bands' conductivity masses, averaged over each edge's carriers at 300 K", "program": "The DFT code and BoltzTraP2 26.3.1", "known_error": "We have no test on magnets, whose masses depend strongly on the functional."}, "notes": ["A carrier's mass is the harmonic mean over directions.", "The distance to the next band is the least at one k-point, among the states within 0.1 eV of the edge.", "The moments are held in their order, which a real crystal may have lost at 300 K. Another order, even of nearly the same energy, can halve or double a heavy mass.", "Coordinates of k are in the reciprocal axes of the conventional cell.", "The remaining notes are on the crystal's structure and ground state.", "r²SCAN can choose the wrong magnetic order, or give one to a crystal that really has none."], "caution": "Some of these results are doubtful; see the notes after them.", "structure": {"cell": {"a": 8.337, "b": 10.183, "c": 5.012}, "sites": [["Ca", "4c", 0, 0.1078, 0.25], ["Ca", "8g", 0.2123, 0.384, 0.25], ["Mn", "4c", 0, 0.6995, 0.25], ["N", "4c", 0, 0.8745, 0.25], ["N", "8g", 0.1921, 0.6255, 0.25]], "relaxed_in": "r²SCAN", "starting_structure": "a calculated one from the Materials Project"}, "values": {"electron_mass_mₑ": 1.1, "electron_masses_by_direction_mₑ": {"along c": 0.73, "along a": 1.0, "along b": 3.4}, "electron_density_of_states_mass_mₑ": 1.9, "effective_density_of_conduction_states_at_300_K_per_cm3": 6.6e+19, "conduction_bottom_at": "zone-boundary point k = (0.5, 0.5, 0.5)", "distance_to_the_next_conduction_band_of_its_spin_eV": 0.39, "hole_mass_mₑ": 1.6, "hole_masses_by_direction_mₑ": {"along c": 0.98, "along a": 1.2, "along b": 15}, "hole_density_of_states_mass_mₑ": 3.0, "effective_density_of_valence_states_at_300_K_per_cm3": 1.3e+20, "valence_top_at": "near k = (0.53, 0, 0)", "distance_to_the_next_valence_band_of_its_spin_eV": 0.49}, "ground_state": {"method": "r²SCAN", "program": "dft", "energy_above_hull_meV_per_atom": 0, "magnetic_order": "antiferromagnetic"}, "notes_on_the_results": {"notes": ["The gap of these bands, 0.45 eV, is well under HSE06's, 1.54, but HSE06 can overstate the gaps of such compounds, so either may be the nearer.", "The real crystal may be a metal, without these band edges.", "The remaining notes are on the crystal's structure and ground state.", "Without a U, the gap in r²SCAN of a compound with moments on an open d shell can be several times too narrow."]}, "run_times": {"this_property": ["r²SCAN single point with band energies, 6 runs (14 atoms, 192 k-points, spin-polarised): from 25 s (bands at 1 k-point) to 93 s (bands at 320 k-points) on 16 vCPUs, summing to 6.6 min.", "BoltzTraP2, band interpolation and Boltzmann transport (14 atoms, 8 bands, 533 irreducible k-points): 6 s on 4 vCPUs (Intel Xeon).", "Together these used 1.8 vCPU-hours."]}}